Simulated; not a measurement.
{"material": "amorphous SiO₂/largely crystalline HfO₂ with an oxide layer of 75% B and 25% Sm", "family": "dipole layers between amorphous silica and largely crystalline hafnia", "design": {"dopant": "Sm", "codopant": "B", "share": 75}, "added_cations_1e14_per_cm2": {"B": 5.44, "Sm": 1.81}, "method": "Learned potentials made this structure. NEP89 quenched the two films, and PET-MAD relaxed them, and then, with every mass set to 25 u, melted the middle of the stack at 5000 K, held it at 3200 K for 4.5 ps, cooled it to 1400 K in 9 ps and then to 100 K, and relaxed it. r²SCAN in our DFT code at 500 eV (PAW, Γ point, dipole correction) then relaxed it for up to 12 steps, towards 0.12 eV/Å. Atoms tagged 0 stayed where the potentials put them, and those tagged 2 moved as one body. The undoped stacks' and crystalline oxides' values were calculated beforehand in our DFT code, with the same PAW files. A threshold shift is the vacuum step of a blank, which is the same stack with a layer of HfO₂, less this stack's. The learned potential is poor for open 4f shells, so it melted Y in place of Sm, and only the DFT relaxation tells the two apart. There Sm is trivalent, with its 4f electrons held in the core, so their levels are left out of the gap.", "check_against_measurements": "This method missed its check: for six elements, differences between mean shifts were 0.32 V off, where 0.25 was allowed and predicting no change gives 0.44. That supports a large change's direction, and not its size. The other quantities are unchecked. No measured shift was compared for B. No measured shift was compared for Sm.", "limits": "There is no silicon channel, gate metal or fixed charge, and the layer was put at the interface by hand. The potentials have no explicit long-range electrostatics. PET-MAD's energies favour large dipoles more than r²SCAN's do, so it probably exaggerates differences between layers. The slab's free faces can set its gap. The melt's height is fixed by an assumed volume for each oxide, which the added thickness mostly repeats.", "note": "This is one small glass. Its step scatters from glass to glass by 0.6 to 1.2 V, depending on the layer, so only the mean of many is a prediction. A state's shares are as our DFT code divides it among the atoms, and another division would give other shares.", "caution": "Some of these results are doubtful; see the notes after them.", "zero_of_the_shifts": "The blank only adds HfO₂ to HfO₂, which should shift nothing, yet its vacuum step lies 0.26 ± 0.05 V from that of the stack with no layer, for an unknown cause. So the zero of these shifts is unsure by about that much, and those from the blank were mostly more negative than the measured ones. This layer's mean shift is negative from the blank and positive from the stack with no layer, so the calculation doesn't show which way it moves a threshold.", "threshold_shift_of_all_cells_V": {"mean": -0.208, "standard_error": 0.078, "cells": 127, "mean_from_the_stack_with_no_layer": 0.052}, "r2SCAN": {"vacuum_step_hafnia_less_silica_eV": -2.059, "slab_gap_eV": 4.268, "highest_filled_state_shares": {"Si": 0.02, "O": 0.94, "Hf": 0.01, "B": 0.01, "Sm": 0.02}, "lowest_empty_state_shares": {"Si": 0.0, "O": 0.38, "Hf": 0.61, "B": 0.0, "Sm": 0.0}, "threshold_shift_V": 0.443, "largest_force_left_eV_per_angstrom": 0.108, "dopants": {"B": {"effective_coordination_number": 3.1, "oxygen_bond_angstrom": 1.386, "share_of_its_oxygens_on_Si": 0.28, "share_of_its_oxygens_on_Hf": 0.61}, "Sm": {"effective_coordination_number": 5.41, "oxygen_bond_angstrom": 2.34, "share_of_its_oxygens_on_Si": 0.27, "share_of_its_oxygens_on_Hf": 0.45}}, "Si_O_Si_bridges": 43, "oxygens_on_one_Si": 10, "O_O_bonds": 0}, "structure_from_the_learned_potentials": {"cell_angstrom": [10.5, 10.5, 29.0], "elements": "Si O Si O O O O O O Si O O O O Si Si O Si O Si O O O O Si O Si Si O O Si O O Si Si Si O O O Si O Si O O O Si Si Si Si O O O O O O O O O O O Si Si O O Si O O Si O O O O Hf O O O O O O O O O O O Hf Hf Hf O Hf O O O O O Hf Hf O O Hf O Hf O O O Hf O O O O Hf Hf O O Hf O O O O Hf Hf O O Hf Hf O O Hf O O Hf O O O Hf Hf O O O Hf O Hf O Hf O B B O B B O O O B Sm Sm O O O O O O O B O", "tags": "11101010110010101110000110000110000010011010110111100110111000100001110011112122211211121222111221212222121122212221211121121112211112211221222211111111111111111111", "positions_angstrom": [[3.853, 9.9, 11.734], [0.168, 0.861, 10.634], [1.557, 8.388, 13.036], [9.895, 1.526, 6.371], [7.283, 4.13, 15.558], [2.95, 8.216, 5.648], [7.281, 7.502, 15.857], [3.954, 6.67, 9.073], [9.029, 0.746, 12.753], [0.051, 0.531, 12.228], [7.539, 0.433, 5.602], [5.524, 9.154, 5.573], [1.331, 7.178, 11.976], [8.316, 4.594, 8.014], [6.673, 9.086, 11.116], [4.426, 3.384, 8.896], [3.312, 3.618, 12.572], [7.24, 4.563, 9.228], [1.988, 2.658, 10.505], [0.412, 2.685, 6.913], [1.203, 8.597, 7.56], [1.874, 0.763, 8.538], [1.94, 2.366, 6.497], [7.288, 5.926, 10.195], [8.244, 5.16, 11.324], [10.326, 4.081, 6.348], [7.068, 9.426, 6.044], [8.041, 10.284, 8.643], [0.317, 2.795, 8.542], [5.859, 8.2, 10.014], [3.296, 3.883, 14.177], [9.375, 7.399, 7.594], [2.1, 6.208, 7.143], [9.219, 7.242, 5.976], [4.06, 9.236, 6.303], [2.875, 1.327, 7.348], [7.674, 0.952, 14.652], [3.12, 4.274, 8.568], [8.546, 5.795, 5.651], [8.298, 4.349, 14.284], [5.473, 9.895, 11.961], [1.636, 7.568, 6.37], [7.469, 8.434, 12.331], [5.764, 4.244, 8.543], [7.943, 3.721, 10.506], [3.326, 2.525, 11.395], [8.265, 1.59, 6.479], [4.408, 8.222, 9.312], [0.473, 6.692, 10.702], [4.569, 2.929, 10.438], [7.599, 10.085, 10.18], [0.289, 7.352, 5.444], [3.415, 0.221, 6.304], [9.764, 5.725, 11.196], [3.506, 9.162, 10.314], [9.588, 9.929, 8.307], [7.851, 5.145, 12.921], [3.442, 0.966, 11.841], [0.459, 9.528, 12.628], [7.849, 1.303, 8.058], [10.303, 8.498, 8.357], [2.657, 5.803, 8.617], [1.457, 5.903, 9.693], [7.112, 9.356, 7.676], [8.732, 4.411, 6.47], [4.313, 8.902, 7.854], [8.168, 8.371, 5.442], [1.04, 1.747, 9.571], [0.996, 1.569, 13.049], [10.433, 8.001, 9.89], [4.19, 2.051, 7.994], [7.878, 3.098, 5.977], [8.257, 1.096, 16.669], [4.197, 0.454, 19.586], [8.053, 9.578, 16.44], [5.856, 5.823, 17.799], [0.725, 4.217, 23.557], [1.768, 3.222, 14.56], [4.226, 4.217, 23.557], [0.726, 9.466, 23.558], [9.478, 1.808, 21.548], [6.166, 3.576, 18.643], [3.848, 7.847, 16.168], [7.726, 9.465, 23.557], [0.865, 9.668, 18.278], [2.274, 6.673, 15.934], [6.119, 7.085, 19.347], [4.227, 9.465, 23.557], [2.343, 7.016, 19.293], [5.977, 9.783, 21.738], [5.975, 1.81, 21.548], [9.477, 9.782, 21.737], [7.695, 0.949, 19.918], [2.718, 9.041, 19.126], [9.54, 6.883, 19.252], [2.475, 8.315, 23.128], [4.223, 7.025, 23.495], [7.812, 5.895, 19.863], [9.477, 3.066, 23.13], [2.93, 5.831, 17.795], [4.227, 5.65, 22.027], [7.728, 4.216, 23.558], [7.729, 7.024, 23.498], [4.228, 1.776, 23.504], [2.459, 1.912, 19.35], [2.476, 4.535, 21.739], [1.926, 0.845, 17.668], [5.05, 9.737, 15.257], [9.477, 4.53, 21.735], [5.977, 3.065, 23.131], [9.477, 8.315, 23.128], [3.261, 2.959, 17.462], [0.726, 7.024, 23.501], [4.228, 0.403, 22.032], [2.471, 7.061, 21.544], [4.076, 3.064, 19.856], [0.727, 1.775, 23.503], [9.999, 1.989, 16.006], [7.49, 4.576, 17.456], [1.204, 2.651, 16.622], [2.478, 1.813, 21.549], [4.177, 9.882, 17.388], [9.6, 1.798, 19.417], [2.476, 3.067, 23.132], [0.822, 0.619, 19.964], [4.239, 5.996, 19.904], [4.31, 4.476, 18.427], [5.978, 4.533, 21.739], [5.977, 7.058, 21.546], [5.931, 1.727, 19.342], [6.28, 1.265, 17.379], [0.732, 5.917, 19.848], [0.758, 2.932, 18.748], [7.728, 0.4, 22.03], [0.726, 5.652, 22.028], [1.149, 7.72, 17.529], [9.639, 0.345, 18.046], [7.726, 1.774, 23.5], [0.728, 0.403, 22.031], [0.873, 4.856, 16.461], [7.729, 5.65, 22.028], [9.48, 7.058, 21.546], [5.976, 8.316, 23.127], [2.478, 9.787, 21.74], [7.716, 8.286, 16.851], [1.641, 1.848, 14.193], [4.443, 2.994, 14.838], [8.466, 1.565, 13.698], [4.052, 9.585, 18.819], [10.415, 8.568, 19.603], [8.506, 2.835, 18.033], [7.812, 7.887, 18.216], [4.377, 9.066, 16.26], [6.998, 9.133, 14.349], [4.318, 1.29, 16.057], [2.156, 1.078, 15.168], [1.41, 7.811, 14.528], [8.707, 2.9, 13.672], [3.039, 9.074, 12.864], [5.064, 8.682, 19.212], [3.189, 5.382, 14.708], [9.299, 5.61, 17.398], [10.081, 5.203, 16.275], [9.536, 5.138, 15.01]]}, "structure_after_r2SCAN": {"cell_angstrom": [10.5, 10.5, 29.0], "elements": "Si O Si O O O O O O Si O O O O Si Si O Si O Si O O O O Si O Si Si O O Si O O Si Si Si O O O Si O Si O O O Si Si Si Si O O O O O O O O O O O Si Si O O Si O O Si O O O O Hf O O O O O O O O O O O Hf Hf Hf O Hf O O O O O Hf Hf O O Hf O Hf O O O Hf O O O O Hf Hf O O Hf O O O O Hf Hf O O Hf Hf O O Hf O O Hf O O O Hf Hf O O O Hf O Hf O Hf O B B O B B O O O B Sm Sm O O O O O O O B O", "tags": "11101010110010101110000110000110000010011010110111100110111000100001110011112122211211121222111221212222121122212221211121121112211112211221222211111111111111111111", "positions_angstrom": [[3.903, 9.864, 11.75], [0.061, 0.868, 10.542], [1.516, 8.425, 12.973], [9.895, 1.526, 6.371], [7.29, 4.128, 15.444], [2.95, 8.216, 5.648], [7.297, 7.474, 15.696], [3.954, 6.67, 9.073], [8.955, 0.689, 12.712], [-0.032, 0.539, 12.127], [7.539, 0.433, 5.602], [5.524, 9.154, 5.573], [1.328, 7.184, 11.952], [8.316, 4.594, 8.014], [6.714, 9.003, 11.021], [4.426, 3.384, 8.896], [3.284, 3.669, 12.401], [7.232, 4.569, 9.206], [2.028, 2.542, 10.478], [0.412, 2.685, 6.913], [1.203, 8.597, 7.56], [1.874, 0.763, 8.538], [1.94, 2.366, 6.497], [7.29, 5.958, 10.123], [8.222, 5.205, 11.267], [10.326, 4.081, 6.348], [7.068, 9.426, 6.044], [8.041, 10.284, 8.643], [0.317, 2.795, 8.542], [5.875, 8.17, 9.927], [3.244, 3.984, 13.982], [9.375, 7.399, 7.594], [2.1, 6.208, 7.143], [9.219, 7.242, 5.976], [4.06, 9.236, 6.303], [2.875, 1.327, 7.348], [7.525, 1.041, 14.514], [3.12, 4.274, 8.568], [8.546, 5.795, 5.651], [8.254, 4.356, 14.141], [5.528, 9.743, 11.978], [1.636, 7.568, 6.37], [7.58, 8.276, 12.126], [5.764, 4.244, 8.543], [7.919, 3.748, 10.493], [3.374, 2.474, 11.342], [8.265, 1.59, 6.479], [4.405, 8.216, 9.291], [0.465, 6.688, 10.683], [4.625, 2.873, 10.408], [7.578, 10.106, 10.17], [0.289, 7.352, 5.444], [3.415, 0.221, 6.304], [9.754, 5.733, 11.178], [3.546, 9.173, 10.316], [9.588, 9.929, 8.307], [7.767, 5.21, 12.842], [3.575, 0.955, 11.9], [0.441, 9.561, 12.524], [7.849, 1.303, 8.058], [10.303, 8.498, 8.357], [2.657, 5.803, 8.617], [1.454, 5.895, 9.688], [7.112, 9.356, 7.676], [8.732, 4.411, 6.47], [4.313, 8.902, 7.854], [8.168, 8.371, 5.442], [1.016, 1.725, 9.54], [0.899, 1.632, 12.879], [10.435, 8.005, 9.887], [4.19, 2.051, 7.994], [7.878, 3.098, 5.977], [8.258, 1.086, 16.475], [4.196, 0.401, 19.36], [8.105, 9.565, 16.241], [5.84, 5.8, 17.581], [0.733, 4.162, 23.305], [1.74, 3.277, 14.363], [4.235, 4.162, 23.305], [0.734, 9.411, 23.306], [9.486, 1.753, 21.296], [6.148, 3.535, 18.418], [3.755, 7.848, 16.009], [7.734, 9.41, 23.305], [0.848, 9.637, 18.045], [2.193, 6.673, 15.76], [6.127, 7.058, 19.112], [4.236, 9.41, 23.305], [2.361, 6.987, 19.081], [5.985, 9.728, 21.486], [5.983, 1.755, 21.296], [9.486, 9.727, 21.485], [7.702, 0.894, 19.678], [2.709, 9.009, 18.844], [9.597, 6.878, 19.006], [2.484, 8.26, 22.876], [4.231, 6.97, 23.243], [7.834, 5.822, 19.576], [9.486, 3.011, 22.878], [2.932, 5.818, 17.576], [4.235, 5.595, 21.775], [7.737, 4.161, 23.306], [7.737, 6.969, 23.246], [4.236, 1.721, 23.253], [2.473, 1.864, 19.101], [2.484, 4.48, 21.487], [1.921, 0.798, 17.419], [5.01, 9.656, 15.012], [9.486, 4.475, 21.483], [5.985, 3.01, 22.879], [9.486, 8.26, 22.877], [3.231, 2.938, 17.242], [0.735, 6.969, 23.25], [4.236, 0.348, 21.78], [2.479, 7.006, 21.292], [4.074, 3.023, 19.625], [0.736, 1.72, 23.251], [9.968, 2.014, 15.78], [7.508, 4.591, 17.337], [1.195, 2.629, 16.41], [2.487, 1.758, 21.298], [4.223, 9.878, 17.169], [9.616, 1.772, 19.191], [2.485, 3.012, 22.88], [0.839, 0.579, 19.72], [4.242, 5.942, 19.676], [4.304, 4.442, 18.194], [5.986, 4.478, 21.488], [5.986, 7.004, 21.294], [5.935, 1.684, 19.114], [6.308, 1.231, 17.18], [0.751, 5.873, 19.617], [0.766, 2.889, 18.527], [7.736, 0.345, 21.778], [0.734, 5.597, 21.776], [1.025, 7.632, 17.372], [9.658, 0.33, 17.823], [7.735, 1.719, 23.248], [0.736, 0.348, 21.779], [0.878, 4.842, 16.267], [7.737, 5.595, 21.776], [9.488, 7.003, 21.294], [5.985, 8.26, 22.876], [2.486, 9.732, 21.488], [7.74, 8.282, 16.662], [1.597, 1.91, 13.984], [4.435, 3.185, 14.669], [8.364, 1.595, 13.563], [4.049, 9.553, 18.572], [10.456, 8.556, 19.433], [8.508, 2.823, 17.854], [7.822, 7.898, 18.03], [4.345, 9.042, 16.05], [7.033, 9.094, 14.118], [4.398, 1.301, 15.739], [2.138, 1.126, 14.934], [1.277, 7.908, 14.476], [8.616, 2.919, 13.468], [3.017, 9.073, 12.845], [5.03, 8.617, 18.978], [3.081, 5.499, 14.435], [9.318, 5.607, 17.18], [10.084, 5.187, 16.068], [9.546, 5.099, 14.811]]}, "notes_on_the_results": {"known_limit": "Where our DFT code holds a lanthanide's 4f shell in the core, it uses pslibrary's PAW files with an added f projector. That projector was set by agreement with VASP, so a repeat in VASP isn't wholly independent. "}, "run_times": ["melt and quench of 2 cells with the learned potential PET-MAD, 64 runs (164 atoms): 2,184 to 7,458 s each on 4 vCPUs (AMD EPYC, Intel Xeon).", "r²SCAN relaxation in our DFT code, 128 runs (164 atoms): 127 to 865 s each on 16 vCPUs (AMD EPYC, Intel Xeon).", "HSE06 single point in our DFT code, 4 runs (164 atoms): 640 to 742 s each on 16 vCPUs (AMD EPYC, Intel Xeon)."]}